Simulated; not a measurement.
{"formula": "Pd8TeSe2", "space_group": "C2/m", "property": "band gap", "method": {"name": "HSE06, without phonons or spin–orbit coupling, but for the values that name the coupling", "program": "dft", "known_error": "In our tests HSE06 closed several narrow gaps, of up to 0.3 eV, and an optical one of 0.75 eV. A zero can also be false where the real crystal has a lower symmetry."}, "notes": ["The calculation keeps the crystal's symmetry, so it could miss a gap that needs orbitals or charges to order, or atoms to pair."], "values": {"band_gap_eV": 0.0, "band_gap_with_spin_orbit_eV": 0.0}, "structure": {"cell": {"a": 14.392, "b": 4.267, "c": 6.568, "beta": 115.66}, "sites": [["Pd", "4i", 0.0885, 0, 0.4588], ["Pd", "4i", 0.1778, 0, 0.9535], ["Pd", "4i", 0.3139, 0, 0.7069], ["Pd", "4i", 0.4637, 0, 0.2028], ["Te", "2a", 0, 0, 0], ["Se", "4i", 0.3223, 0, 0.3364]], "relaxed_in": "r²SCAN", "starting_structure": "a calculated one from the Alexandria database"}, "ground_state": {"method": "r²SCAN", "program": "dft", "energy_above_hull_meV_per_atom": 72, "band_gap_eV": 0.0, "band_gap_with_spin_orbit_eV": 0.0, "magnetic_order": "none"}, "notes_on_the_results": {"notes": ["When HSE06 is made self-consistent with spin–orbit coupling, there is still no gap."]}, "run_times": {"this_property": ["HSE06 single point with band energies (11 atoms, 108 k-points, bands at 12 k-points): 86 s on 16 vCPUs (Intel Xeon).", "HSE06 single point (11 atoms, 108 k-points): 57 s on 16 vCPUs (Intel Xeon).", "r²SCAN+SOC single point with band energies (11 atoms, 144 k-points, with a search for the band edges over many further k-points): 61 s on 16 vCPUs (Intel Xeon).", "HSE06+SOC single point with band energies (11 atoms, 108 k-points, bands at 4 k-points): 9.1 min on 32 vCPUs (Intel Xeon).", "Together these used 5.8 vCPU-hours."]}}